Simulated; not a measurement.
{"formula": "In3AsTe3", "space_group": "Cm", "property": "surface energy and band edges", "of": {"face": "(1 0 0)", "terminations": ["In, with 2 Te at 0.75 Å beneath it as cut", "Te, with As at 0.25 Å beneath it as cut"]}, "method": {"name": "r²SCAN+rVV10 on a slab", "program": "dft"}, "notes": ["The cut breaks 3.0 In–As (2.66 Å) bonds per nm², for the two new faces together.", "The slab's two sides differ, so its energy and stress are their means, and any pair of numbers is in the order of the terminations.", "The slab is bare and stoichiometric. A learned potential (PET-OMat) chose its cut.", "The values leave out spin–orbit coupling.", "The remaining notes are on the crystal's structure and ground state.", "The ground state's two gaps alone don't show whether spin–orbit coupling has inverted the bands."], "caution": "Some of these results are doubtful; see the notes after them.", "structure": {"cell": {"a": 14.467, "b": 4.343, "c": 7.574, "beta": 99.51}, "sites": [["In", "2a", 0, 0, 0], ["In", "2a", 0.2426, 0, 0.774], ["In", "2a", 0.4942, 0, 0.5207], ["As", "2a", 0.4293, 0, 0.8245], ["Te", "2a", 0.1902, 0, 0.1027], ["Te", "2a", 0.6894, 0, 0.5347], ["Te", "2a", 0.9116, 0, 0.3126]], "relaxed_in": "r²SCAN+rVV10", "starting_structure": "a calculated one, made by putting other elements into a structure from the Materials Project or the Crystallography Open Database and relaxing it with the learned potential PET-OMat", "slab": {"atoms": 21, "thickness_A": 21.4, "surface_cell": {"a": 4.34, "b": 7.57, "gamma": 90.0}}}, "values": {"mean_surface_energy_J_per_m2": null, "ionisation_energy_eV": null, "electron_affinity_eV": null}, "ground_state": {"method": "r²SCAN+rVV10", "program": "dft", "energy_above_hull_meV_per_atom": 9, "magnetic_order": "none"}, "notes_on_the_results": {"notes": ["As cut, the slab seems to have an electric field inside, from a polar cut or from charge that passes between its sides, and it wasn't relaxed. Another termination of this face needn't have one. Such a field tilts a slab's levels, and makes its energy depend on its thickness. So its figures are unreliable, and none is given as a value.", "The remaining notes are on the crystal's structure and ground state.", "In r²SCAN+rVV10, a gap as narrow as this crystal's is often half the real one, or less."], "on_the_method": {"known_error": "None applies, since it gives no value."}}, "run_times": {"this_property": ["The learned potential PET-OMat, first guess at the structure, which DFT may not use (7 atoms): 15 s on 4 vCPUs (AMD EPYC).", "The learned potential PET-OMat, screening and relaxations of candidate slabs, 4 runs (at most 128 atoms): from 56 s (1 face) to 4.3 min (14 faces) on 16 vCPUs, summing to 7.2 min.", "r²SCAN+rVV10 single point, 26 runs: from 15 s (14 atoms, 80 k-points) to 8.9 min (84 atoms, 32 k-points, cell with vacuum) on 16 vCPUs, summing to 54 min.", "r²SCAN+rVV10 single point, 5 runs (7 atoms): from 27 s (126 k-points) to 2.2 min (936 k-points) on 4 vCPUs, summing to 4.1 min.", "r²SCAN+rVV10 relaxation in a fixed cell, 8 runs (cell with vacuum): from 59 s (21 atoms, 18 k-points, 5 steps) to 9.9 min (42 atoms, 25 k-points, 16 steps) on 16 vCPUs (AMD EPYC), summing to 26 min.", "r²SCAN+rVV10 single point with band energies, 2 runs (cell with vacuum): 3.0 min (28 atoms, 78 k-points, bands at 24 k-points) and 4.7 min (42 atoms, 56 k-points, bands at 20 k-points) on 16 vCPUs (AMD EPYC).", "r²SCAN+rVV10 single point with band energies, 2 runs (7 atoms, bands at 1 k-point): 12 s (72 k-points) and 16 s (80 k-points) on 4 vCPUs (AMD EPYC).", "HSE06 single point with band energies, 2 runs (7 atoms, 72 k-points): 30 s (bands at 5 k-points) and 32 s (bands at 1 k-point) on 16 vCPUs (AMD EPYC).", "HSE06 single point, 2 runs (cell with vacuum): 21 min (21 atoms, 15 k-points) and 24 min (28 atoms, 9 k-points) on 16 vCPUs (AMD EPYC).", "Together these used 38 vCPU-hours.", "These runs were for 6 cuts of its faces together."]}}